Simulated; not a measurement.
{"formula": "MoNi12Zn3", "space_group": "P4/mmm", "property": "magnetic moments under pressure", "method": {"name": "r²SCAN, from cells of slightly less and more volume with the shape and atoms relaxed, at 0 K", "program": "dft", "known_error": "In our tests of r²SCAN on three strongly magnetic metals, the net moment's fall with pressure was within 12% of the measured one in two of them, but three times too small in YFe₂, and in 29 crystals whose d ln m/d ln V was 1 or more, another meta-GGA found no magnetic order in half, and typically differed by a factor of two in the rest."}, "notes": ["The remaining notes are on the crystal's structure and ground state.", "r²SCAN can give a metal moments that are too large, or that the real one lacks, and can choose the wrong order."], "caution": "The crystal's structure or ground state is in some doubt; see the notes after the results.", "structure": {"cell": {"a": 3.552, "c": 14.129}, "sites": [["Mo", "1a", 0, 0, 0], ["Ni", "1c", 0.5, 0.5, 0], ["Ni", "1d", 0.5, 0.5, 0.5], ["Ni", "2h", 0.5, 0.5, 0.251], ["Ni", "4i", 0, 0.5, 0.1253], ["Ni", "4i", 0, 0.5, 0.3757], ["Zn", "1b", 0, 0, 0.5], ["Zn", "2g", 0, 0, 0.253]], "relaxed_in": "r²SCAN", "starting_structure": "a calculated one from the Alexandria database"}, "values": {"log_moment_slope_with_log_volume": 1.02, "hydrostatic_bulk_modulus_GPa": 206}, "ground_state": {"method": "r²SCAN", "program": "dft", "energy_above_hull_meV_per_atom": 12, "magnetic_order": "antiferromagnetic", "kind_of_order_is_decided_in_this_method": false}, "notes_on_the_results": {"notes": ["With 2% less and more volume (steps of 0.02 in ln V), and the shape and atoms relaxed, in the same magnetic order, the pressure changes by +4.33 and −3.93 GPa, which is a bulk modulus of 206 GPa. Each 1% of volume changes a by 0.33% and c by 0.34%.", "The integral of the spin density's size, which is 0.29 μB per atom, changes by −2.04% when squeezed and by +2.05% when stretched, so d ln m/d ln V is 1.02.", "The remaining notes are on the crystal's structure and ground state.", "The magnetic order is undecided, since the lowest states are too close to rank with confidence."]}, "run_times": {"this_property": ["r²SCAN relaxation in a fixed cell, 5 runs (32 atoms, 242 k-points, spin-polarised): from 2.2 min to 6.1 min (both of those: 3 steps) on 16 vCPUs (Intel Xeon), summing to 17 min."]}}